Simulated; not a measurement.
{"formula": "SrGdFe4C4", "space_group": "P4/mmm", "property": "magnetic ground state among collinear orders", "method": {"name": "r²SCAN", "program": "dft", "known_error": "On metals of V to Ni other than oxides and halides in our tests, it told rightly whether a magnet has a net moment or is an antiferromagnet in 82 of 96, made strong magnets' net moments 14% too large on average, and gave moments to 13 of 22 that have no magnetic order. Its competing phases and elements may have used any of our builds. Put on one zero, their energies agreed within 0.13 meV per atom in nine of ten, but about one magnetic run in fifty ended in another state."}, "notes": ["The moments are spins alone, and a site's is that within a sphere whose radius is about 0.4 of its atom's shortest bond.", "Moments that are too large can reverse the polarisation's sign, as they do in iron.", "r²SCAN puts the magnetic metals Cr, Fe and Co too low in energy beside many of their compounds, so one that has been made can seem unstable, most of all where that element is among its competing phases.", "In our tests r²SCAN made most magnetic metals' net moments too large, a few by over half. A weak moment can be several times too large, and even a large one may not be real."], "caution": "Some of these results are doubtful; see the notes after them.", "values": {"magnetic_order": "ferrimagnetic", "kind_of_order_is_decided_in_this_method": false, "net_moment_μB_per_formula_unit": 6.79, "magnetisation_T": 0.65, "site_moments_μB": {"Gd": 7.05, "Fe": [0.74, -0.91]}, "spin_polarisation_at_fermi_level_percent": -3, "list_of_orders": [{"order": "the ground state's order (spins opposed in all of the Fe–Fe pairs at 2.45 Å, none at 4.75 Å, none at 5.28 Å and none of the Gd–Gd pairs at 3.46 Å)", "energy_meV_per_magnetic_atom": -5.2}, {"order": "spins opposed in all of the Fe–Fe pairs at 2.45 Å, none at 4.75 Å, all at 5.28 Å and none of the Gd–Gd pairs at 3.46 Å (0.6 μB on Fe)", "energy_meV_per_magnetic_atom": -3.9}, {"order": "spins opposed in all of the Fe–Fe pairs at 2.45 Å, all at 4.75 Å, all at 5.28 Å and none of the Gd–Gd pairs at 3.46 Å (0.6 μB on Fe)", "energy_meV_per_magnetic_atom": -2.0}, {"order": "parallel spins (0.1 μB on Fe)", "energy_meV_per_magnetic_atom": 0}]}, "structure": {"cell": {"a": 3.469, "c": 10.08}, "sites": [["Sr", "1a", 0, 0, 0], ["Gd", "1d", 0.5, 0.5, 0.5], ["Fe", "4i", 0, 0.5, 0.2627], ["C", "2g", 0, 0, 0.3441], ["C", "2h", 0.5, 0.5, 0.1826]], "relaxed_in": "r²SCAN", "starting_structure": "a calculated one, made by putting other elements into a structure from the Materials Project or the Crystallography Open Database and relaxing it with the learned potential PET-OMat"}, "ground_state": {"method": "r²SCAN", "program": "dft", "energy_above_hull_meV_per_atom": 151}, "notes_on_the_results": {"notes": ["By their coarse meshes of k-points, the list's energies can be several meV off.", "The polarisation is averaged over about 0.1 eV, and is negative since it favours the minority spin.", "The magnetic order is undecided, since the lowest states are too close to rank with confidence. One of them has opposed spins and no net moment, and the values are for another. Fe spins are opposed in all of the Fe–Fe pairs at 2.45 Å and in none at 3.47 Å.", "This is the lowest state found from 20 collinear starts. The list's distances and energies, per Gd or Fe atom, are from rougher runs with fewer k-points, on the structure relaxed from parallel spins. With the two compared states relaxed and with the full k-points, this state lies 6.8 meV per Gd or Fe atom below parallel spins. The list leaves out further states, from +0.2 up."]}}